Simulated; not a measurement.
{"formula": "Sc4Ir2PdZn", "space_group": "R-3m", "property": "electric field gradients and quadrupole couplings", "method": {"name": "r²SCAN", "program": "dft", "known_error": "In our tests on 74 crystals, 83 quadrupole couplings of various elements lay typically 10% from the measured ones, and within 25% four times in five, though small ones can be far off."}, "notes": ["Spin–orbit coupling is left out, which can move the gradients at and beside Ir. In our tests it moved some heavy elements' by next to nothing, and Bi's in Bi₂Se₃ by over half."], "caution": "Some of these results are doubtful; see the notes after them.", "structure": {"cell": {"a": 4.6, "c": 22.577}, "sites": [["Sc", "6c", 0, 0, 0.1243], ["Sc", "6c", 0, 0, 0.3743], ["Ir", "6c", 0, 0, 0.2488], ["Pd", "3a", 0, 0, 0], ["Zn", "3b", 0, 0, 0.5]], "relaxed_in": "r²SCAN", "starting_structure": "a calculated one from the Alexandria database"}, "values": {"sites": null}, "ground_state": {"method": "r²SCAN", "program": "dft", "energy_above_hull_meV_per_atom": 4, "magnetic_order": "none"}, "notes_on_the_results": {"notes": ["The gradients are for atoms at rest. Vzz is the tensor's principal value of largest size, in 10²¹ V/m², and η its asymmetry. C_Q is the size of eQVzz/h, for ¹⁹¹Ir, which has spin 3/2 and Q = +816 mb (Stone, IAEA, INDC(NDS)-0833, 2021). A site's number counts its element's sites in the structure's order. None is given as a value, since a gradient at Ir didn't settle.", "The gradient at Ir didn't settle, since its Vzz of about +0.26 changes by 0.28 on a coarser mesh of k-points.", "Vzz at other sites: Sc1 −0.80, Sc2 +0.77, Pd −0.27, Zn −0.13. Vzz at Pd is unsure, since it changes much with the k-points.", "At another element's site that isn't called unsure, a coarser mesh of k-points may change the gradient by up to a quarter, or by 0.04 × 10²¹ V/m² where it is small."]}, "run_times": {"this_property": ["r²SCAN single point with electric field gradients (8 atoms, 2,916 k-points, 800 eV cutoff): 53 s on 16 vCPUs (AMD EPYC).", "r²SCAN single point with electric field gradients (8 atoms, 1,372 k-points, 800 eV cutoff): 1.7 min on 4 vCPUs (AMD EPYC).", "Together these used 21 vCPU-minutes."]}}